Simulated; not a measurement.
{"formula": "HfTa(PO4)3", "space_group": "R3c", "property": "Pockels effect", "method": {"name": "r²SCAN perturbation theory for χ⁽²⁾, the Raman tensors, the Born charges and the vibrations at Γ, in a clamped cell at 0 K and at low optical frequency", "program": "The DFT code, with our own scripts for combining those by Veithen, Gonze and Ghosez's formula", "known_error": "In our tests on ten bulk crystals with gaps over 1.5 eV in r²SCAN, a main entry was typically 16% from the measured one and 0.6 to 1.3 times it, but three or four times off against films of AlN and GaN, and other entries were rougher."}, "notes": ["r is in Voigt's notation, with x along a and z along c. Symmetry gives the entries that aren't listed, and all change sign in the inverted crystal.", "Each largest value is over all polarisations of the light and directions of the field. The field's sense, which isn't given, is the one that makes r positive, and its parts' signs follow that.", "A field E changes the refractive index n by −n³rE/2.", "The values leave out spin–orbit coupling.", "The remaining notes are on the crystal's structure and ground state.", "In a wide-gap oxide of Ti, V, Nb, Ta, Mo or W, the gap in r²SCAN is typically 0 to 15% below the measured edge of absorption, by our tests."], "structure": {"cell": {"a": 8.774, "c": 22.51}, "sites": [["Hf", "6a", 0, 0, -0.0016], ["Ta", "6a", 0, 0, 0.215], ["P", "18b", 0.0564, 0.3805, 0.2745], ["O", "18b", 0.0225, 0.1966, 0.5534], ["O", "18b", 0.0445, 0.1999, 0.2649], ["O", "18b", 0.1447, 0.4601, 0.618], ["O", "18b", 0.1742, 0.4663, 0.3296]], "relaxed_in": "r²SCAN", "starting_structure": "a calculated one from the Materials Project"}, "values": {"largest_r_pm_per_V": 1.36, "largest_n3r_pm_per_V": 6.61, "largest_n3r_over_the_permittivity_along_the_field_pm_per_V": 0.75, "of_the_largest_r": {"light_polarised": "along c", "field": "along c", "electrons_part_pm_per_V": 0.64, "ions_part_pm_per_V": 0.72, "clamped_permittivity_along_the_field": 8.85, "vibrations_that_give_most": [{"frequency_cm-1": 315, "part_pm_per_V": 0.7, "kinetic_energy": "92% on O"}, {"frequency_cm-1": 939, "part_pm_per_V": 0.3, "kinetic_energy": "65% on O and 35% on P"}, {"frequency_cm-1": 137, "part_pm_per_V": -0.29, "kinetic_energy": "75% on O and 16% on P"}]}, "r_pm_per_V": {"r33": 1.36, "r22": -0.64, "r13": -0.47, "r51": -0.1}, "electrons_parts_pm_per_V": {"r33": 0.64, "r22": -0.34, "r13": -0.2, "r51": -0.21}, "ions_parts_pm_per_V": {"r33": 0.72, "r22": -0.3, "r13": -0.27, "r51": 0.11}, "refractive_indices_for_light_polarised": {"across c": 1.721, "along c": 1.692}}, "ground_state": {"method": "r²SCAN", "program": "dft", "energy_above_hull_meV_per_atom": 0, "magnetic_order": "none"}, "notes_on_the_results": {"notes": ["The electrons' response keeps r²SCAN's own gap, which is about 4.4 eV on its k-mesh, though a mesh can miss the band edges. The cell is clamped, as above its acoustic resonances, so the part that a piezoelectric strain adds is left out.", "The product n³r is largest for about the same light and field as r.", "The ratio of n³r to the clamped permittivity along the field is largest for about the same light and field as r."]}, "run_times": {"this_property": ["r²SCAN DFPT Raman tensors and χ⁽²⁾ with their ground state (34 atoms, 2×2×2 k-mesh, further k-points of its own for the field's response): 75 s on 16 vCPUs (AMD EPYC).", "r²SCAN DFPT Γ-point phonons, permittivity and Born charges with their ground state (34 atoms, 25 k-points, further k-points of its own for the field's response): 81 s on 16 vCPUs (AMD EPYC).", "Together these used 42 vCPU-minutes."]}}